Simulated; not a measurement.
{"formula": "Y3PdAl3Sn2", "space_group": "P-62m", "property": "Bader charges", "method": {"name": "r²SCAN, with Bader's analysis of the density", "program": "our DFT code", "known_error": "In our tests on over 100 crystals, our DFT code's and VASP's mean charges of an element differed by 0.01 e in the median, and by about 0.3 e at most, in perchlorates, where our DFT code's match a calculation with all the electrons."}, "notes": ["A Bader charge is not an oxidation state: in a salt it's usually smaller, and in an alloy it also counts how the atoms share the space.", "Our own script averages the atoms' charges, and gives any maximum of the density on a bond between two like atoms of a non-metal or metalloid to those atoms.", "Electrons between the atoms, as in an electride, count as an atom's unless the density has a maximum there.", "The values leave out spin–orbit coupling."], "structure": {"cell": {"a": 7.23, "c": 4.371}, "sites": [["Y", "3f", 0.4001, 0, 0], ["Pd", "1a", 0, 0, 0], ["Al", "3g", 0.7782, 0, 0.5], ["Sn", "2d", "1/3", "2/3", 0.5]], "relaxed_in": "r²SCAN", "starting_structure": "a calculated one from the Alexandria database"}, "values": {"mean_charges_e": {"Y": 1.57, "Pd": -2.56, "Al": 0.61, "Sn": -2.0}, "mean_basin_volumes_Å3": {"Y": 16.6, "Pd": 29.9, "Al": 15.8, "Sn": 35.3}}, "ground_state": {"method": "r²SCAN", "program": "our DFT code", "energy_above_hull_meV_per_atom": 31, "magnetic_order": "none"}, "run_times": {"this_property": ["Our DFT code, r²SCAN single point with Bader charges (9 atoms, 539 k-points): 26 s on 4 vCPUs (AMD EPYC)."]}}